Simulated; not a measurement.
{"formula": "RbPuF4", "space_group": "Pnma", "property": "orbital make-up of the electronic states", "method": {"name": "r²SCAN+U (U = 1 eV on Pu), with Löwdin's projections of the states", "program": "dft", "known_error": "We haven't tested it with a U on an f shell, and without a U another choice of orbitals often changes a share by 10 to 60% of itself, and typically moves a centre by 0.1 eV, or by 0.3 for an early metal's d and 0.7 for a metal's p."}, "notes": ["The DFT code projects the states on free atoms' orbitals, made orthogonal by Löwdin's method, and our own script averages over energy, so counts and shares are approximate.", "A shell's centre is the mean energy of the middle 80% of its filled states, over all its element's atoms, and its marks are the means around their 10% and 90% points. Its count includes its share of the bonds, so a formally empty shell has one too.", "What a shell has below the lowest energy that is counted, as in the 2s bands of N, O and F, is left out, so its count can be short.", "Energies are from the valence-band top, and states are counted down to −12 eV, or −17 for Rb 4p. A shell may have gaps between its marks, so its centre is a mean and needn't be a level. Weight in a distant band can pull a mark far out, and the centre too.", "The U lowers the filled states of the shell that it acts on and raises the empty ones, so these figures depend on its size.", "In reality the 5f states of Pu are much changed by spin–orbit coupling and by correlation, which are left out, so their figures are only a rough guide.", "The shares of the highest filled and the lowest empty state are means over any states that are degenerate with them. Those within 0.3 eV can differ, since a flatter band nearby can outweigh that state.", "The rest of the states lies in shells that aren't named, such as most elements' outer s, or in no orbital, as between the atoms. Most metals' empty p shells aren't projected on, so their neighbours' counts and shares take in part of that weight.", "The d shell of Pu is wide enough to take in part of the neighbours' states, so its weight in the filled states can be too high.", "These states are calculated without spin–orbit coupling, which would split Rb 4p.", "The remaining notes are on the crystal's structure and ground state.", "r²SCAN+U can choose the wrong magnetic order, or give one to a crystal that really has none."], "caution": "The crystal's structure or ground state is in some doubt; see the notes after the results.", "values": {"filled_shells": {"Rb 4p": {"electrons_per_atom": 5.9, "centre_eV": -10.87, "lower_mark_eV": -11.2, "upper_mark_eV": -10.3}, "Pu 6d": {"electrons_per_atom": 0.9, "centre_eV": -6.17, "lower_mark_eV": -7.2, "upper_mark_eV": -4.8}, "Pu 5f": {"electrons_per_atom": 5.1, "centre_eV": -0.9, "lower_mark_eV": -2.9, "upper_mark_eV": 0.0}, "F 2p": {"electrons_per_atom": 5.6, "centre_eV": -5.31, "lower_mark_eV": -6.6, "upper_mark_eV": -4.5}}, "shares_within_0.3_eV_of_the_valence_band_top_percent": {"Pu 5f": 94, "F 2p": 3, "Pu 6d": 1, "the rest": 1}, "shares_within_0.3_eV_of_the_conduction_band_bottom_percent": {"Pu 5f": 95, "F 2p": 3, "Pu 6d": 1, "the rest": 1}, "shares_of_the_highest_filled_state_percent": {"Pu 5f": 94, "F 2p": 4, "Pu 6d": 1, "the rest": 1}, "shares_of_the_lowest_empty_state_percent": {"Pu 5f": 96, "F 2p": 3, "the rest": 1}}, "structure": {"cell": {"a": 6.442, "b": 3.8, "c": 15.958}, "sites": [["Rb", "4c", 0.2249, 0.25, 0.198], ["Pu", "4c", 0.2515, 0.25, 0.9404], ["F", "4c", 0.0983, 0.25, 0.8107], ["F", "4c", 0.1085, 0.25, 0.3712], ["F", "4c", 0.1342, 0.25, 0.5394], ["F", "4c", 0.4886, 0.25, 0.4449]], "relaxed_in": "r²SCAN+U (U = 1 eV on Pu)", "starting_structure": "a calculated one from the Alexandria database"}, "ground_state": {"method": "r²SCAN+U", "program": "dft", "energy_above_hull_meV_per_atom": 0, "magnetic_order": "antiferromagnetic"}, "notes_on_the_results": {"notes": ["The highest energy at which Rb 4p holds most of the states is −10.49 eV, and the next band begins 3.50 eV above that.", "The remaining notes are on the crystal's structure and ground state.", "The ground state's moments on plutonium are the spins alone, without the orbital moments that spin–orbit coupling brings. The real moments on plutonium, and their order, may be quite different, or they may vanish.", "The electrons with a U may settle in several states, and this is the lowest that a search found in this cell."]}, "run_times": {"this_property": ["r²SCAN+U single point with density of states (48 atoms, 48 k-points, 324-point k-mesh for the density of states, spin-polarised): 4.8 min on 16 vCPUs (AMD EPYC)."]}}